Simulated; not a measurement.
{"fragment": "MoCl5", "formula": "MoCl5", "covered_by": "H*, 12 in the cell, or 10.7 a nm²", "face": "Mo(110)", "about": "Part of a network of reactions for the thermal atomic layer deposition of Mo on itself. The slab was cut from the crystal at rev-vdW-DF2's lattice (a = 3.149 Å), and is 6.7 Å thick, with its lowest 50% of atoms held. In rev-vdW-DF2's tests of this slab with Cl, CO and an adatom, a finer k-mesh than the energies' moved an energy of adsorption by up to 0.03 eV (1.5%), a wider cell (where the site was the same) by 0.02 eV (0.8%), and more held layers by 0.02 eV (0.9%), where the percentages are of those energies' mean size. ", "method": "Plane-wave PAW DFT in our DFT code. rev-vdW-DF2 made the structures and vibrations, from starts that learned potentials proposed, and r²SCAN+rVV10, optB88-vdW and RPBE are single points on those structures. optB88-vdW is close kin to rev-vdW-DF2, so their agreement shows little. RPBE has no dispersion, so it binds large fragments too weakly, to the slab and to each other. A star marks what is adsorbed. Energies are electronic, with no zero-point energy unless they say so. PET-MAD ran with D3 dispersion. The slab is Mo64, with its lowest 32 atoms held, in a cell of 1.12 nm² by 25 Å, with a dipole correction. Its k-mesh is 2×2 shifted for structures and 3×3 for energies, which are extrapolated from a Gaussian smearing of 0.2 eV. Each energy had a search for lower electronic states. rev-vdW-DF2's also tested for a magnet, and the other methods have spin only where it found one. In a bond or a structure the slab's atoms are marked (s) and the layer's (l), and z is from the slab's highest atom under the layer alone. Atoms count as bonded within 1.22 times the sum of their covalent radii plus 0.1 Å, and hollows of different stacking aren't told apart. Wavenumbers are with the slab held still, so by the reduced mass the stretch of a bond to one of its atoms is too low, by up to about half where that atom is much the lighter. The layer is held still too, so the stretch of a heavy atom's bond to one of its light atoms can be several times too low. The layer's copies are spectators, and whatever the equation names is added to them. Every structure has that same count, which stay whole on the slab but are arranged anew, and its energy is taken against the layer alone, as its own search arranged it, which needn't be the lowest way. What is added can squeeze the spectators into the rest of a small cell, which can cost more than on a wide face at this coverage. Only a metal atom that is added, bare or in a complex, may bond to spectators, and not if one of its ligands is their like. Any other bond to one counts as another species, and so as another step. Whether such a layer would form, or last at a process's temperature, isn't tested here.", "the_layer_alone_in_rev-vdW-DF2": {"copies_by_their_bonds": {"H to 3 Mo": 12}}, "known_errors": ["Against 9 binding energies of H, O and small molecules on Ru, Rh and Ir, derived from measurements, the mean absolute error was 0.33 eV (29% of the mean size) in rev-vdW-DF2, 0.49 (43%) in r²SCAN+rVV10, 0.33 (29%) in optB88-vdW and 0.29 (25%) in RPBE. In rev-vdW-DF2, all of them were too strong. RPBE's error is mostly that of NH₃ and two alkanes, which it binds too weakly or not at all. In rev-vdW-DF2, 7 differences between them of over 0.2 eV (0.61 on average) were 25% off, and 100% had the right sign. So rev-vdW-DF2 missed our pass mark (0.2 eV and 25%, with differences under 50% off and 85% right in sign). Trends between faces are barely tested. No measured case had a halogen, a precursor or a large ligand, or was on Mo or a compound.", "In all 26 whole reactions that were checked against tabulated enthalpies (of metal halides, carbonyls and RuO₄), all four methods put the way from the gaseous precursor to the film too far uphill, by a mean 1.6 to 1.9 eV a molecule (47% to 57% of the mean size). Their spread doesn't show this error, and how it's shared among the steps is unknown.", "That check is of clean faces. Among spectators only two values were checked, water's binding among O on Ru and CO's barrier to burning among O on Rh (with 0.44 of a layer, against the measured 0.5), and the mean absolute error was 0.18 eV (20% of the mean size) in rev-vdW-DF2, 0.33 (37%) in r²SCAN+rVV10, 0.18 (21%) in optB88-vdW and 0.27 (30%) in RPBE. These are too few for a pass.", "A lower arrangement may exist. A fragment that is no step's reactant has seldom had such a start.", "Of 161 random states and tops on covered faces, a search twice as long from another seed found one lower by over 0.1 eV for 29 (18%), by 1.12 eV at most, and only a higher one for 25. It found one for 1 of the 2 that had none.", "In 14 random cases with no spin in the narrower cells, VASP's r²SCAN+rVV10 gave the saddles' heights over their two ends within 0.008 eV of this program's on average (1.0% of their mean size), and 0.04 eV at worst."], "search": "The learned potential PET-MAD relaxed 56 starts, and then 32 changes to the lowest. The starts brought the free molecule down onto the layer or into a hole in it, or took its poses from the clean face, so a lower form may lie behind a barrier. Some were set aside, as it broke up (9 starts). Another learned potential relaxed the lowest again. DFT relaxed 5 of the proposed structures.", "reaction": "MoCl5(g) → MoCl5*", "its_energy_eV": {"covered": {"rev-vdW-DF2": -4.79, "r²SCAN+rVV10": -5.2, "optB88-vdW": -4.64, "RPBE": -2.41, "range": "2.79 eV, 65% of their mean size (0.56 eV without RPBE)", "signs": "agree"}, "clean": {"rev-vdW-DF2": -6.33, "r²SCAN+rVV10": -6.95, "optB88-vdW": -6.17, "RPBE": -4.09}}, "rise_from_the_clean_face_eV": {"rev-vdW-DF2": 1.54, "r²SCAN+rVV10": 1.75, "optB88-vdW": 1.53, "RPBE": 1.67, "range": "0.22 eV, 14% of their mean size (0.22 eV without RPBE)", "signs": "agree"}, "in_rev-vdW-DF2": {"bonded": "Mo to 4 Mo; Cl to 2 Mo (×3); Cl to 3 Mo", "bonded_on_the_clean_face": "Mo to 4 Mo; Cl to 3 Mo (×4)", "bonds_to_the_slab_Å": {"Mo1–Mo(s)": [2.56, 2.68, 2.75, 3.38], "Cl2–Mo(s)": [2.57, 2.66], "Cl3–Mo(s)": [2.52, 2.58, 2.6], "Cl4–Mo(s)": [2.58, 2.65], "Cl5–Mo(s)": [2.63, 2.68]}, "own_bonds_Å": {"Mo1–Cl2": 2.38, "Mo1–Cl3": 2.9, "Mo1–Cl4": 2.66, "Mo1–Cl5": 2.52, "Mo1–Cl6": 2.34}, "bader_charge_e": -1.63, "bader_charges_e": {"Mo1": 0.99, "Cl2": -0.5, "Cl3": -0.54, "Cl4": -0.52, "Cl5": -0.53, "Cl6": -0.53}, "work_function_eV": {"the_layer_alone": 4.84, "with_it": 5.45}, "wavenumbers_cm-1": "58 68 77 111 129 137 147 152 163 166 177 195 208 224 237 247 306 353", "to_the_nearest_spectators_Å": ["Cl4–H(l) 2.38", "Cl5–H(l) 2.52", "Cl4–H(l) 2.58"], "structure_Å": "Mo1 0.00 0.00 2.12; Cl2 2.38 -0.12 2.26; Cl3 -2.88 0.30 1.96; Cl4 0.76 2.54 2.35; Cl5 0.07 -2.51 2.32; Cl6 -0.61 0.14 4.38; Mo(s) 2.28 -1.29 -0.03; Mo(s) 1.40 1.25 0.21; Mo(s) -0.46 -1.37 0.01; Mo(s) -1.36 1.16 0.03; Mo(s) -3.19 -1.33 -0.01; Mo(s) -4.14 1.25 0.00; Mo(s) 0.42 3.79 0.03; Mo(s) 0.47 -3.87 0.05; H(l) -1.20 2.84 1.02; H(l) -2.08 -2.38 1.02; H(l) 2.90 2.28 0.94"}, "doubts": ["Some of these results are doubtful; see the notes after them."], "notes_on_the_results": {"doubts": ["In rev-vdW-DF2 1 of 5 starts of MoCl5* didn't stay as they were. The lowest of those became MoCl4* + Cl*, 0.01 eV above the given state, which may be short-lived.", "On PET-MAD 9 of 56 starts of MoCl5* broke up, so it may split where it reaches the slab, as most of those starts put it in a ready hole in the layer. Its state is only the lowest that stayed whole.", "In MoCl5* one Mo–Cl bond is 2.90 Å, against another's 2.34, so that ligand has nearly left.", "In rev-vdW-DF2 2 of 4 starts of MoCl5* on the clean face didn't stay as they were. The lowest of those became MoCl* + 4 Cl*, 1.61 eV below the given state, which may be short-lived.", "On PET-MAD 62 of 64 starts of MoCl5* on the clean face broke up, so it may split as it lands. Its state is only the lowest that stayed whole."]}, "run_times": ["a search for a fragment's layers with the learned potential PET-MAD (90 atoms): 822 s on 16 vCPUs (AMD EPYC).", "anneals by molecular dynamics, and relaxations with a learned potential, and not DFT (76 atoms): 95 s on one shared H100.", "relaxations with a learned potential, and not DFT, 2 runs (76 to 82 atoms): 1 to 2 s each on one shared H100.", "rev-vdW-DF2 relaxation of a slab in our DFT code, 10 runs (76 to 82 atoms): 32 to 135 s each on 16 vCPUs (AMD EPYC, Intel Xeon).", "rev-vdW-DF2 single point on a slab in our DFT code, with a search for lower electronic states, 8 runs (76 to 82 atoms): 19 to 340 s each on 16 vCPUs (AMD EPYC).", "a search for a fragment's poses with the learned potential PET-MAD (70 atoms): 334 s on 16 vCPUs (AMD EPYC).", "a search for a fragment's poses among spectators with the learned potential PET-MAD, 2 runs (82 atoms): 478 to 616 s each on 16 vCPUs (AMD EPYC).", "r²SCAN+rVV10 single point on a slab in our DFT code, with a search for lower electronic states, 4 runs (76 to 82 atoms): 155 to 291 s each on 16 vCPUs (AMD EPYC).", "optB88-vdW single point on a slab in our DFT code, with a search for lower electronic states, 4 runs (76 to 82 atoms): 36 to 242 s each on 16 vCPUs (AMD EPYC).", "RPBE single point on a slab in our DFT code, with a search for lower electronic states, 4 runs (76 to 82 atoms): 33 to 216 s each on 16 vCPUs (AMD EPYC).", "rev-vdW-DF2 force constants of an adsorbate by finite differences in our DFT code (82 atoms): 407 s on 16 vCPUs (AMD EPYC).", "rev-vdW-DF2 relaxation with a molecule's height held in our DFT code, with the learned potential PET-MAD choosing the steps (82 atoms): 206 s on 16 vCPUs (AMD EPYC)."]}